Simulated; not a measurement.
{"formula": "Sr3Ir3Ga8", "space_group": "Immm", "property": "relaxed structure and formation energy", "method": {"name": "r²SCAN", "program": "dft", "known_error": "On alloys and other crystals with few anions or none in our tests, it missed measured formation enthalpies by 0.05 eV per atom and volumes by 1.5% on average. Its competing phases and elements may have used any of our builds. Put on one zero, their energies agreed within 0.13 meV per atom in nine of ten, but about one magnetic run in fifty ended in another state."}, "notes": ["A learned potential took the relaxation's first steps, and DFT finished it. No distortion of lower symmetry was looked for, except any that an order of spins or orbitals brings, so the crystal may be unstable against one.", "The values with spin–orbit coupling rest on a further run, with no atom moved. All the others leave it out.", "The hull is built from a list of measured and predicted phases of these elements, in the same method. Most of those were relaxed by a learned potential and then loosely by DFT, which in a few left the potential's cell as it was.", "In our tests the cohesive energies of 22 transition metals missed by 0.4 eV per atom on average, and a compound carries its elements' errors in proportion.", "The states at the Fermi level are averaged over about 0.1 eV.", "A label such as Sr1 counts that element's sites, in the structure's order.", "The formation energy is relative to fcc Sr (ferromagnetic in r²SCAN, unlike the real metal; the moments lower that metal by about 8 meV per Sr atom), fcc Ir and α-Ga.", "Our list of phases has no other structure of this formula, so none was compared."], "structure": {"cell": {"a": 4.308, "b": 10.095, "c": 12.723}, "sites": [["Sr", "2a", 0, 0, 0], ["Sr", "4i", 0, 0, 0.3184], ["Ir", "2d", 0.5, 0, 0.5], ["Ir", "4h", 0, 0.2216, 0.5], ["Ga", "8l", 0, 0.2919, 0.1153], ["Ga", "8l", 0, 0.3507, 0.3307]], "relaxed_in": "r²SCAN", "before_relaxation": {"source": "a calculated one from the Alexandria database", "space_group": "Immm", "cell": {"a": 4.363, "b": 10.087, "c": 12.889}, "sites": [["Sr", "2a", 0, 0, 0], ["Sr", "4i", 0, 0, 0.3191], ["Ir", "2d", 0.5, 0, 0.5], ["Ir", "4h", 0, 0.2219, 0.5], ["Ga", "8l", 0, 0.2909, 0.1153], ["Ga", "8l", 0, 0.3544, 0.3317]]}}, "values": {"formation_energy_eV_per_atom": -0.504, "energy_above_hull_meV_per_atom": 118, "cohesive_energy_eV_per_atom": 4.04, "band_gap_eV": 0.0, "states_at_fermi_level_per_eV_per_atom": 0.45, "unenhanced_sommerfeld_coefficient_mJ_per_K2_per_mol_of_atoms": 1.06, "density_g_per_cm3": 8.39, "volume_Å3_per_atom": 19.76, "magnetic_order": "none", "formation_energy_with_spin_orbit_eV_per_atom": -0.496, "band_gap_with_spin_orbit_eV": 0.0, "states_at_fermi_level_with_spin_orbit_per_eV_per_atom": 0.45, "dimensions_of_bonding": 3, "is_polar": false, "nearest_neighbours_Å": {"Ir–Ga": 2.52, "Sr–Ga": 3.12}, "neighbours": {"Sr1": "12 Ga (4 at 3.29 and 8 at 3.40 Å), 4 Ir at 3.54 Å and 2 Sr at 4.05 Å", "Sr2": "12 Ga at 3.12 to 3.92 Å, 4 Ir (2 at 3.16 and 2 at 3.22 Å) and 1 Sr at 4.05 Å", "Ir1": "4 Ga at 2.56 Å, 4 Ir at 3.11 Å and 4 Sr at 3.16 Å [distorted cuboctahedron]", "Ir2": "6 Ga (2 at 2.52 and 4 at 2.61 Å), 2 Ir at 3.11 Å and 4 Sr (2 at 3.22 and 2 at 3.54 Å)", "Ga1": "3 Ir (1 at 2.56 and 2 at 2.61 Å), 4 Ga (2 at 2.68, 1 at 2.80 and 1 at 2.93 Å) and 3 Sr (2 at 3.12 and 1 at 3.29 Å)", "Ga2": "1 Ir at 2.52 Å, 4 Ga (2 at 2.68, 1 at 2.80 and 1 at 3.02 Å) and 5 Sr (2 at 3.24, 2 at 3.40 and 1 at 3.54 Å)"}, "lowest_mixture_of_other_formulas": [{"formula": "SrIr2Ga3", "space_group": "Cmcm", "share_of_atoms": 0.551, "formation_energy_eV_per_atom": -0.643, "structure_is_from": "OQMD"}, {"formula": "SrGa2", "space_group": "P6/mmm", "share_of_atoms": 0.306, "formation_energy_eV_per_atom": -0.602, "structure_is_from": "the Materials Project"}, {"formula": "Sr2Ir3Ga9", "space_group": "C2/c", "share_of_atoms": 0.143, "formation_energy_eV_per_atom": -0.584, "structure_is_from": "Alexandria"}], "energy_above_that_mixture_meV_per_atom": 118}, "notes_on_the_results": {"notes": ["No lower state came from starting with parallel or opposed spins."]}, "run_times": {"relaxation_and_ground_state": ["The learned potential PET-MAD, first guess at the structure, which DFT may not use (14 atoms): 10 s on 4 vCPUs (AMD EPYC).", "r²SCAN single point, 4 runs (14 atoms): from 21 s (144 k-points, light settings) to 32 s (40 k-points, spin-polarised) on 4 vCPUs (Intel Xeon), summing to 1.8 min.", "r²SCAN single point, 8 runs: from 8 s (14 atoms, 135 k-points, spin-polarised, light settings) to 38 s (28 atoms, 72 k-points, spin-polarised, light settings) on 16 vCPUs, summing to 2.7 min.", "r²SCAN relaxation (14 atoms, 135 k-points, 6 steps): 18 s on 16 vCPUs (Intel Xeon).", "r²SCAN single point with band energies (14 atoms, 160 k-points, bands at 135 k-points): 29 s on 16 vCPUs (Intel Xeon).", "r²SCAN single point with density of states (14 atoms, 81 k-points, 648-point k-mesh for the density of states): 23 s on 16 vCPUs (Intel Xeon).", "r²SCAN+SOC single point with density of states (14 atoms, 81 k-points, 648-point k-mesh for the density of states): 76 s on 16 vCPUs (Intel Xeon).", "Together these used 90 vCPU-minutes."]}}